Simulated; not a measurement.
{"formula": "Li2La2Ti3O10", "space_group": "I4/mmm", "property": "Seebeck coefficient against doping and temperature", "of": {"carriers": "electrons"}, "method": {"name": "Boltzmann equation at a constant relaxation time, on r²SCAN's bands with spin–orbit coupling", "program": "The DFT code and BoltzTraP2 26.3.1", "known_error": "In our only tests with gaps over 1 eV in r²SCAN, on three oxides and TiCoSb, whose gaps reach 2.2 eV, it fell short of all 14 measured coefficients, typically by a third. Our checks add no k-points between the lines that a note describes, so a value can occasionally be off by several times what they show, above all where many bands cross near an edge, as in a supercell."}, "notes": ["Each mass is that of one parabolic band with as many electrons and the same conductivity or Seebeck coefficient.", "While one sign of carrier conducts, the coefficient depends on how the relaxation time changes with energy, and not on its length. The second set of values has scattering in proportion to the density of states, which in doped crystals missed measurements by more, nearly always falling short, and sometimes had the wrong sign.", "Doping only moves the Fermi level in the static crystal's bands, which is crude at 10²¹ per cm³. Phonon drag and polarons are left out, and whether the crystal can be so doped or so heated isn't calculated.", "The remaining notes are on the crystal's structure and ground state.", "The gap in r²SCAN is typically 20 to 30% too narrow, by our tests."], "caution": "Some of these results are doubtful; see the notes after them.", "values": {"net_doping_per_cm3": [1e+18, 1e+19, 1e+20, 1e+21], "seebeck_coefficient_microvolt_per_K": {"300 K": [-479, -280, -91, -36], "600 K": [-543, -345, -152, -64], "900 K": [-594, -396, -206, -86]}, "seebeck_coefficient_with_scattering_by_density_of_states_microvolt_per_K": {"300 K": [-475, -277, -86, -20], "600 K": [-528, -330, -130, -15], "900 K": [-557, -358, -159, -22]}, "seebeck_coefficient_by_axis_microvolt_per_K": {"a": {"300 K": [-479, -280, -91, -36], "600 K": [-543, -345, -152, -64], "900 K": [-594, -396, -206, -86]}, "c": {"300 K": [null, null, null, -20], "600 K": [null, null, null, -67], "900 K": [-822, -623, -409, -128]}}, "conductivity_over_relaxation_time_1e18_per_ohm_m_s": {"300 K": [0.042, 0.42, 4.1, 31], "600 K": [0.04, 0.4, 3.9, 30], "900 K": [0.038, 0.38, 3.7, 29]}, "conductivity_over_relaxation_time_by_axis_1e18_per_ohm_m_s": {"a": {"300 K": [0.063, 0.63, 6.1, 46], "600 K": [0.061, 0.61, 5.9, 45], "900 K": [0.057, 0.57, 5.5, 44]}, "c": {"300 K": [null, null, null, 0.0037], "600 K": [null, null, null, 0.0034], "900 K": [8.3e-07, 8.6e-06, 0.00011, 0.0033]}}, "fermi_level_above_the_conduction_band_bottom_eV": {"300 K": [-0.09, -0.03, 0.07, 0.39], "600 K": [-0.22, -0.1, 0.05, 0.38], "900 K": [-0.37, -0.19, 0.02, 0.36]}, "conductivity_mass_in_electron_masses": {"300 K": [0.67, 0.67, 0.69, 0.91], "600 K": [0.7, 0.7, 0.72, 0.93], "900 K": [0.74, 0.74, 0.76, 0.96]}, "seebeck_mass_in_electron_masses": {"300 K": [0.89, 0.87, 0.69, 1.2], "600 K": [0.73, 0.73, 0.67, 1.1], "900 K": [0.73, 0.72, 0.72, 1.0]}, "highest_power_factor_over_relaxation_time_1e10_W_per_m_K2_s": {"300 K": 4.4, "600 K": 13, "900 K": 22}, "doping_at_that_power_factor_per_cm3": {"300 K": 7e+20, "600 K": 8e+20, "900 K": 8e+20}, "seebeck_coefficient_at_that_power_factor_microvolt_per_K": {"300 K": -43, "600 K": -70, "900 K": -96}, "with_a_coefficient_of_at_least_100_microvolt_per_K": {"highest_power_factor_over_relaxation_time_1e10_W_per_m_K2_s": {"300 K": 4.4, "600 K": 9.1, "900 K": 22}, "doping_at_that_power_factor_per_cm3": {"300 K": 4e+19, "600 K": 9e+19, "900 K": 7e+20}, "seebeck_coefficient_at_that_power_factor_microvolt_per_K": {"300 K": -169, "600 K": -161, "900 K": -101}}, "gap_of_these_bands_eV": 2.57}, "structure": {"cell": {"a": 3.851, "c": 26.351}, "sites": [["Li", "4d", 0, 0.5, 0.25], ["La", "4e", 0, 0, 0.4183], ["Ti", "2a", 0, 0, 0], ["Ti", "4e", 0, 0, 0.1591], ["O", "4c", 0, 0.5, 0], ["O", "4e", 0, 0, 0.0731], ["O", "4e", 0, 0, 0.2261], ["O", "8g", 0, 0.5, 0.144]], "relaxed_in": "r²SCAN", "starting_structure": "a calculated one from the Materials Project"}, "ground_state": {"method": "r²SCAN", "program": "dft", "energy_above_hull_meV_per_atom": 15, "magnetic_order": "none"}, "notes_on_the_results": {"notes": ["The bands have a gap of 2.57 eV, against a gap of 2.57 eV without spin–orbit coupling. r²SCAN puts empty f bands too low and filled ones too high, so these results would be unreliable if the narrow f bands of La lay near a band edge, which this calculation doesn't tell.", "The sums count the calculated bands' states within 1.2 eV of the band edges, with BoltzTraP2's limit on the Fermi function's argument (fd._FD_XMAX) set to 60. For the second set, our script finds the mean squared velocity at each energy in bins of 0.005 meV, on up to eight randomly shifted k-meshes.", "BoltzTraP2 interpolated the bands from 514 k-points that symmetry leaves distinct, and misses further points near the edges by about 1 meV. The crystal's lattice planes lie up to 13.2 Å apart, so each k-point near a band edge was put on a line of 16 across the zone, at right angles to those planes. As a check, the sums were repeated with lines of half as many, and with a Fourier series that is smoother from one line to the next, each time with other random shifts. That changes the given tables of Seebeck coefficients and conductivities by 5% or less, with a coefficient's size taken as at least 86 μV/K and at most 500. Any that it changes by over 5%, or doesn't give, is null, as is an axis's coefficient wherever its conductivity is. So is any mass or power factor that rests on one, or itself changes by over 10%, or whose best doping isn't settled.", "The values without an axis are for grains of all orientations side by side. It can conduct under 5% as well along c as it does at best, so the coefficient there is of little use.", "The highest power factor is sought among the dopings of 10¹⁷ to 10²¹ per cm³ that give the coefficient the carriers' own sign, and leave the Fermi level within 0.5 eV of the gap. At 300, 600 and 900 K its coefficient is under 100 μV/K in size, so the carriers' own conduction of heat would leave a poor thermoelectric."]}, "run_times": {"this_property": ["r²SCAN+SOC single point with band energies, 3 runs (17 atoms, 49 k-points): from 14 s (bands at 30 k-points) to 23 s (bands at 107 k-points) on 16 vCPUs, summing to 56 s.", "r²SCAN+SOC single point with band energies, 2 runs (17 atoms, 49 k-points): 72 s (bands at 185 k-points) and 80 s (bands at 184 k-points) on 16 vCPUs (Intel Xeon).", "BoltzTraP2, band interpolation and Boltzmann transport, 3 runs (17 atoms, 15 bands): from 18 s (282 irreducible k-points) to 47 s (514 irreducible k-points) on 4 vCPUs (AMD EPYC), summing to 95 s.", "Together these used 62 vCPU-minutes."]}}